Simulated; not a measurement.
{"property": "capture of carriers at a defect's level", "host": "wurtzite GaN", "formula": "GaN", "space_group": "P6_3mc", "defect": "Ge on a site of Ga next to an interstitial H", "symbol": "Ge_Ga–H_i", "level": "(+1/0)", "method": "Every value is calculated by DFT, and not measured, in our plane-wave PAW DFT code. Each is under its method's name: the screened hybrid HSE06; DD-r²SCAN, which is r²SCAN with a share of 1/ε∞ = 0.184 of unscreened exact exchange; the middle-range hybrid HISS; or plain r²SCAN, whose gap is too narrow. The cell has 156 sites, on r²SCAN's lattice, with one mean-value k-point and smooth cutoffs centred on 480 eV (HSE06 and HISS) and 510 eV (DD-r²SCAN and r²SCAN). Each charge's start came from a search of many sites, shapes and spins in r²SCAN and HSE06, on an earlier build. HSE06 relaxed those starts. To find two states that a downhill path joins, one charge's structure is then given the other charge and relaxed. Each method relaxed both states at those spins, and followed each along the line through the minima, with closed shells kept unpolarised. Lower electronic states were searched for at both minima's structures, and not at the other points. The points take a looser SCF tolerance than the default, which moved a test's energy by under 0.2 meV. Where the carrier leaves its orbital on the defect, the difference of the two curves is extended as a straight line. Levels have Kumagai and Oba's correction (Phys. Rev. B 89, 195205), and count from that method's own band edges. The ions beyond the cell are added, as a second vibration that a point charge displaces, to the relaxation energies, Huang–Rhys factors, light, barriers and cross-sections. Cross-sections follow Alkauskas, Yan and Van de Walle (Phys. Rev. B 90, 075202), on each method's anharmonic curves. All take HSE06's electron–phonon coupling with the bands within 26 meV of the edge, uncorrected for the cell's charge, and a point charge's Sommerfeld factor at HSE06's harmonic mean mass. That analysis is by our own code. There is no spin–orbit coupling, dispersion term, vibrational entropy or narrowing of the gap by vibrations.", "lab_check": {"result": "This kind missed most of the marks that were set before it was compared with measurements. Only its levels passed. The figures are HSE06's, mostly for Si, Ge and GaN, and no gate oxide or silicon nitride was checked.", "levels": "Passed in HSE06 and DD-r²SCAN, and missed in the other two. 55 of 57 were found, and missed by 0.13 eV on average (10% of the gap), and by up to 0.67. DD-r²SCAN's missed by 0.13, HISS's by 0.18 and r²SCAN's by 0.28. Differences within a host missed by 0.14 eV, which is 90% of their mean size, though those over 0.2 eV had the right sign in 93% of pairs. The only three in oxides (Ga₂O₃ and ZnO) were all about 0.4 eV too shallow (34 to 71% of their depth). HSE06's gaps of GaN and AlN are 8% too narrow, and the other hybrids' 5 to 16% too wide. Oxides' gaps may be further off.", "relaxation_energies": "Missed. 20 were too large by 0.17 eV on average (53% of the measured mean), as an offset and not a factor, and the other hybrids' were larger still. In GaN about 0.07 eV of that comes from how the measured ones are defined. Changes within a host were good to 28%, and those over 0.1 eV had the right sign in 96% of pairs. Ten phonon energies were 37% too low, largely as they leave out the ions beyond the cell.", "light": "Missed. All 16 energies were too low, by 0.45 eV on average (17%; DD-r²SCAN's missed by 12% and HISS's by 11%) and by up to 1.3 in ZnO, though changes over 0.2 eV within a host all had the right sign. Ten widths in GaN were within 11% on average, but their order was unreliable.", "cross_sections": "Missed badly. 30 of 44 got a value. The 16 that release under three times their relaxation energy were off by a median factor of 10, and by up to 10⁵. The other 14 were off by a median factor of about 6,000, and by up to 10¹⁰ or more, nearly all too low, as were all 7 at attractive centres.", "barriers": "Missed. The cross-sections' own had a value for only 11, which missed by 0.02 eV on average, or as much as their size. Of the 16 classical barriers on the curves, 8 were under 0.1 eV, and the rest were 0.12 to 2.3 eV. So a high barrier or a small cross-section here doesn't show that the real capture is slow."}, "known_error": "A random sample, of 69 levels of 25 defects, was repeated in HSE06 in a cell about twice as large, at one k-point. In gaps over 2 eV the levels moved by 0.3% of the gap on average, the relaxation energies by 1.5% of their mean and the barriers by 5% of theirs. In narrower gaps those were 1.3%, 7% and 27%, the last mostly in a few cases. Cross-sections typically moved under twofold, but at worst by over 10⁵ (in Ge). By the later, fuller set of those repeats, about one in nine distances between the minima, and one in seven Huang–Rhys factors, moved by 10% or more. Searching 26 crossings in all coordinates changed their barriers by about 20% of their mean, and lowered 5 by over 0.1 eV. In a small cell, VASP's HSE06 repeated 172 sums of the two relaxation energies to 0.3% of their mean in the wider gaps, and to 0.5% in the narrower. In one more it ended in another electronic state, and was 55% higher. A barrier that rests on an extended curve is rough. Searching 61 defects again, with three times the random moves, found a lower state at 7 of their 183 stable charges (4%).", "definitions": "Q is the mass-weighted distance along the straight line from the higher charge's minimum (x = 0) to the lower's (x = 1). A charge's relaxation energy is its energy at the other's structure above its own minimum. Its phonon energy is from the cell's curvature along Q about that minimum, and its Huang–Rhys factor counts the phonons in its relaxation. A barrier on the curves is the least classical energy at which the two states meet, with the carrier at its band's edge. Tunnelling or a crossing off the line can make a real activation energy far lower, and a repulsive centre's field adds to it. Marcus's is (released − λ)²/4λ, for the mean relaxation energy λ, where the two are within twofold. A capture is inverted if it releases more than the final charge's relaxation energy. Light's energies are vertical ones, between the level and that band's edge. They're given where they lie in the gap and both charges keep the carrier on the defect, and don't show that it glows. A width is at half height, for a Gaussian. It takes one vibration along the line for all those in the cell, and so is narrower than they would give wherever soft and stiff ones both take part. A cross-section is for direct capture by many phonons alone, into one final structure, and is the coefficient over √(3kT/m), with the density-of-states mass. It leaves out capture through excited or hydrogen-like states, other vibrations, Auger capture and light, so a real one can be far larger. The carrier is taken to be in its band, though many oxides trap holes by themselves. A host's atom between the sites, with an empty site beside it, has sometimes just swung aside by about 1 Å, with its bonds whole. A small v is a vacancy.", "notes_with_values_in_HSE06_unless_they_name_another_method": ["Some of these results are doubtful; see the notes after them."], "band_gap_eV": {"HSE06": 3.21, "DD-r²SCAN": 3.69, "HISS": 4.06, "r²SCAN": 2.36}, "level_above_valence_band_eV": {"HSE06": 2.46, "DD-r²SCAN": 2.75, "HISS": 2.93, "r²SCAN": 1.92}, "distance_between_the_minima_u½Å": {"HSE06": 2.26, "DD-r²SCAN": 2.23, "HISS": 2.21, "r²SCAN": 2.19}, "longest_move_of_an_atom_Å": {"HSE06": 0.21, "DD-r²SCAN": 0.21, "HISS": 0.21, "r²SCAN": 0.21}, "part_of_each_relaxation_energy_from_ions_beyond_the_cell_eV": 0.14, "states": [{"charge": 1, "net_spin_μB": 1, "structure_in_HSE06": "One Ge lies 0.36 Å from a 4-fold site of Ga, with 1 H at 1.78 Å and 3 N at 1.87 Å. One H lies between the sites, with 1 N at 1.04 Å. Those two atoms are 1.78 Å apart.", "relaxation_energy_eV": {"HSE06": 0.84, "DD-r²SCAN": 0.86, "HISS": 0.93, "r²SCAN": 0.78}, "phonon_energy_meV": {"HSE06": 34, "DD-r²SCAN": 35, "HISS": 36, "r²SCAN": 33}, "Huang_Rhys_factor": {"HSE06": 22.0, "DD-r²SCAN": 22.0, "HISS": 23.0, "r²SCAN": 21.0}}, {"charge": 0, "net_spin_μB": 0, "structure_in_HSE06": "One Ge lies on a 4-fold site of Ga, with 1 H at 1.77 Å and 3 N at 1.95 Å. One H lies between the sites, with 1 N at 1.06 Å. Those two atoms are 1.77 Å apart.", "relaxation_energy_eV": {"HSE06": 0.82, "DD-r²SCAN": 0.85, "HISS": 0.95, "r²SCAN": 0.7}, "phonon_energy_meV": {"HSE06": 35, "DD-r²SCAN": 36, "HISS": 38, "r²SCAN": 34}, "Huang_Rhys_factor": {"HSE06": 21.0, "DD-r²SCAN": 21.0, "HISS": 23.0, "r²SCAN": 18.0}}], "electron_capture": {"reaction": "Ge_Ga–H_i(+1) + e⁻ → Ge_Ga–H_i(0)", "centre": "attractive", "energy_released_eV": {"HSE06": 0.75, "DD-r²SCAN": 0.94, "HISS": 1.12, "r²SCAN": 0.45}, "barrier_rests_on_an_extended_curve_in": "DD-r²SCAN", "barrier_on_the_curves_eV": {"HSE06": 0.0, "DD-r²SCAN": 0.0, "HISS": 0.01, "r²SCAN": 0.03}, "Marcus's_barrier_eV": {"HSE06": 0.0, "DD-r²SCAN": 0.0, "HISS": 0.01, "r²SCAN": 0.03}, "emitted_light_eV": {"DD-r²SCAN": 0.09, "HISS": 0.17}, "absorbed_light_that_frees_the_carrier_eV": {"HSE06": 1.59, "DD-r²SCAN": 1.8, "HISS": 2.05, "r²SCAN": 1.23}, "doubts_on_the_cross_section": "A value over 2.1e-13 cm² passes what s-wave scattering allows at 300 K, so it only shows that the capture is very fast.", "direct_multiphonon_cross_section_at_300_K_cm²": {"HSE06": 9.2e-13, "DD-r²SCAN": 9.7e-13, "HISS": 7.8e-13, "r²SCAN": 3.3e-13}, "its_range_among_the_hybrids_in_decades": 0.1, "in_HSE06": {"coupling_eV_per_u½Å": 0.15, "coupling_taken_at": "Ge_Ga–H_i(0)", "Sommerfeld_factor_at_300_K": 7.4, "coefficient_at_300_K_cm³_per_s": 2.4e-05, "cross_section_cm²": {"150 K": 2.1e-12, "450 K": 5.4e-13}, "its_activation_energy_near_300_K_eV": -0.03}}, "hole_capture": {"reaction": "Ge_Ga–H_i(0) + h⁺ → Ge_Ga–H_i(+1)", "centre": "neutral", "energy_released_eV": {"HSE06": 2.46, "DD-r²SCAN": 2.75, "HISS": 2.93, "r²SCAN": 1.92}, "Marcus's_barrier_eV": {"HSE06": 0.8, "DD-r²SCAN": 1.05, "HISS": 1.06, "r²SCAN": 0.47}, "emitted_light_eV": {"HSE06": 1.62, "DD-r²SCAN": 1.89, "HISS": 2.01, "r²SCAN": 1.14}, "its_width_at_0_K_eV": {"HSE06": 0.45, "DD-r²SCAN": 0.45, "HISS": 0.47, "r²SCAN": 0.43}, "absorbed_light_that_frees_the_carrier_eV": {"DD-r²SCAN": 3.61, "HISS": 3.88}, "doubts_on_the_cross_section": "The coupling along the line is very weak, as it is where symmetry forbids it, so other vibrations, or a band just past the edge, may carry the capture.", "direct_multiphonon_cross_section_at_300_K_cm²": {"HSE06": "under 1e-24", "DD-r²SCAN": "under 1e-24", "HISS": "under 1e-24", "r²SCAN": 5.1e-22}, "in_HSE06": {"coupling_eV_per_u½Å": 0.0009, "coupling_taken_at": "Ge_Ga–H_i(+1)", "Sommerfeld_factor_at_300_K": 1.0}}, "agreement_between_methods": {"the_level_lies": {"in the gap's upper half": "HSE06, DD-r²SCAN, HISS and r²SCAN"}, "the_lower_barrier_on_the_curves_is": {"the electron's": "HSE06, DD-r²SCAN, HISS and r²SCAN"}, "the_electron's_capture_is": {"not inverted": "HSE06 and r²SCAN", "inverted": "DD-r²SCAN and HISS"}, "the_hole's_capture_is": {"inverted": "HSE06, DD-r²SCAN, HISS and r²SCAN"}, "range_of_λ_among_the_hybrids_as_percent_of_its_mean": 12}, "atoms_in_HSE06": {"orbital_that_takes_the_carrier": "By Löwdin's projections at x = 0.5 and one k-point, which can make like atoms differ, it has 39% on Ge1 (mostly p), 17% on N1 (mostly p), 7% on N2 (mostly p), 7% on N4 (mostly p) and 7% on N3 (mostly p), and 4% on the half of the atoms that is furthest from the defect.", "bonds_and_near_distances_that_change_most_Å_from_+1_to_0": ["N3–Ge1 1.873 → 1.949", "N4–Ge1 1.873 → 1.948", "N2–Ge1 1.873 → 1.947", "Ga5–N2 1.968 → 1.922", "Ga4–N3 1.969 → 1.923", "Ga6–N4 1.968 → 1.922"], "columns": "atom | place at x = 0, in Å from the defect's middle | move to x = 1, in Å | moments at x = 0 and 1, in μB | Bader charges likewise", "nearest_atoms": ["Ge1 | 0.00 0.00 -0.89 | 0.00 0.00 0.20 | 0.34 0.00 | 1.61 1.19", "H1 | 0.00 0.00 0.89 | 0.00 0.00 0.20 | 0.06 0.00 | 0.23 0.33", "N1 | 0.00 0.00 1.93 | 0.00 0.00 0.21 | 0.18 0.00 | -1.50 -1.63", "N2 | 0.00 -1.83 -1.27 | 0.00 -0.01 -0.04 | 0.08 0.00 | -1.66 -1.68", "N3 | 1.58 0.92 -1.27 | 0.01 0.01 -0.04 | 0.08 0.00 | -1.66 -1.68", "N4 | -1.59 0.92 -1.27 | -0.01 0.01 -0.04 | 0.08 0.00 | -1.66 -1.68", "Ga1 | 1.66 0.96 2.20 | 0.00 0.00 0.03 | 0.01 0.00 | 1.70 1.69", "Ga2 | -1.66 0.95 2.19 | 0.00 0.00 0.03 | 0.01 0.00 | 1.70 1.69", "Ga3 | 0.00 -1.91 2.19 | 0.00 0.00 0.03 | 0.01 0.00 | 1.70 1.69", "Ga4 | 1.62 0.94 -3.24 | -0.02 -0.01 0.01 | 0.01 0.00 | 1.69 1.69", "Ga5 | 0.00 -1.88 -3.24 | 0.00 0.02 0.01 | 0.01 0.00 | 1.69 1.69", "Ga6 | -1.63 0.94 -3.24 | 0.01 -0.01 0.01 | 0.01 0.00 | 1.69 1.69"]}, "curves_in_HSE06": {"columns": "x | Q in u½Å | the cell's energy in eV above its own minimum, of Ge_Ga–H_i(+1) | of Ge_Ga–H_i(0). Brackets mark a point that the curve leaves out, as one charge's electrons are changing their state there or before it, and a dash one that wasn't obtained.", "points": ["-2.88 | -6.51 | (2.910) | –", "-1.50 | -3.40 | 1.258 | (2.422)", "-0.95 | -2.14 | 0.582 | (1.898)", "-0.45 | -1.01 | 0.136 | (1.270)", "0.00 | 0.00 | 0.000 | 0.680", "0.25 | 0.57 | 0.043 | 0.398", "0.50 | 1.13 | 0.175 | 0.182", "0.75 | 1.70 | 0.394 | 0.046", "1.00 | 2.26 | 0.700 | 0.000", "1.44 | 3.25 | 1.435 | 0.144", "1.89 | 4.27 | 2.448 | 0.600", "2.36 | 5.33 | 3.721 | 1.397", "2.85 | 6.45 | (5.197) | 2.601"]}, "host_crystal": {"primitive_cell_Å": ["3.1839 0.0000 0.0000", "-1.5920 2.7574 0.0000", "0.0000 0.0000 5.1846"], "supercell_matrix": [[3, -1, 1], [-2, -3, 2], [1, -2, -2]], "nearest_image_Å": 12.6, "means_over_directions_in_r²SCAN": {"optical_permittivity": 5.43, "static_permittivity": 9.95, "mean_longitudinal_optical_phonon_meV": 91}, "masses_of_one_band_and_valley_in_HSE06": {"electron": {"density_of_states": 0.2, "harmonic_mean": 0.2}, "hole": {"density_of_states": 1.4, "harmonic_mean": 0.51}}}, "notes_on_the_results": {"notes_with_values_in_HSE06_unless_they_name_another_method": ["Ge_Ga–H_i(+1) is never the lowest charge (a negative U), by at least 0.69 eV: +2 and 0 are equal at 2.26 eV from the valence band's edge.", "This Ge_Ga–H_i(0) lies 0.89 eV above the lowest that was found at that charge, and so is metastable. The level between the two charges' lowest states is at 1.57 eV from the valence band's edge.", "In the search for starts this pair at +1 lay above its separated parts at every Fermi level, so there it isn't bound, and would last only while they can't move."]}, "run_times": ["HSE06 relaxation and search for lower electronic states in our DFT code, 4 runs (157 atoms): 18 to 24 s each on one H200.", "HSE06 in our DFT code: both charges' relaxations, the points of both curves, and the searches for lower electronic states (157 atoms): 147 s on one H200.", "HSE06 relaxation of the perfect supercell, and band edges in the primitive cell, in our DFT code (156 atoms): 19 s on one H200.", "HSE06 electron–phonon couplings with the band edges in our DFT code (157 atoms): 103 s on one H200.", "DD-r²SCAN in our DFT code: both charges' relaxations, the points of both curves, and the searches for lower electronic states (157 atoms): 182 s on one H200.", "DD-r²SCAN relaxation of the perfect supercell, and band edges in the primitive cell, in our DFT code (156 atoms): 17 s on one H200.", "HISS in our DFT code: both charges' relaxations, the points of both curves, and the searches for lower electronic states (157 atoms): 192 s on one H200.", "HISS relaxation of the perfect supercell, and band edges in the primitive cell, in our DFT code (156 atoms): 28 s on one H200.", "r²SCAN in our DFT code: both charges' relaxations, the points of both curves, and the searches for lower electronic states (157 atoms): 870 s on 32 vCPUs (Intel Xeon).", "r²SCAN relaxation of the perfect supercell, and band edges in the primitive cell, in our DFT code (156 atoms): 12 s on one H200."]}